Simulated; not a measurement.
{"formula": "Ta2FeRu", "space_group": "Fm-3m", "property": "magnetocrystalline anisotropy and orbital moments", "method": {"name": "r²SCAN with spin–orbit coupling, by second variation with a local stand-in for r²SCAN's exchange–correlation kernel in the spins' response", "program": "dft", "known_error": "We haven't tested its orbital moments against measurements."}, "notes": ["Orbital moments are means over a site's atoms, within atomic spheres, in second variation, and positive where parallel to the atom's spin.", "The finest k-mesh has 729 points, with 46 empty bands and a smearing of 0.1 eV.", "The remaining notes are on the crystal's structure and ground state.", "r²SCAN puts the magnetic metals Cr, Fe and Co too low in energy beside many of their compounds, so one that has been made can seem unstable, most of all where that element is among its competing phases.", "r²SCAN can give a metal moments that are too large, or that the real one lacks, and can choose the wrong order."], "values": {"anisotropy_constant_MJ_per_m3": null, "spin_magnetisation_T": 0.32, "orbital_moments_μB": {"spins along a": {"Ta": 0.006, "Fe": 0.061, "Ru": 0.009}}}, "structure": {"cell": {"a": 6.24}, "sites": [["Ta", "8c", 0.25, 0.25, 0.25], ["Fe", "4a", 0, 0, 0], ["Ru", "4b", 0.5, 0.5, 0.5]], "relaxed_in": "r²SCAN", "starting_structure": "a calculated one from the Materials Project"}, "ground_state": {"method": "r²SCAN", "program": "dft", "energy_above_hull_meV_per_atom": 41, "magnetic_order": "ferromagnetic"}, "notes_on_the_results": {"notes": ["Spin–orbit coupling is added to the collinear state by second variation. In r²SCAN the spin moments within atomic spheres are Ta −0.11, Fe 1.99, Ru 0.16 μB.", "The crystal and its order are cubic, so to second order in the coupling no direction is favoured. The fourth-order constant that is left isn't calculated. In a metal it is usually some hundredths of a MJ/m³, but can be much more where an atom has a large orbital moment."]}, "run_times": {"this_property": ["r²SCAN single point with force-theorem magnetic anisotropy (4 atoms, 9×9×9 k-mesh, spin-polarised): 22 s on 4 vCPUs (Intel Xeon)."]}}